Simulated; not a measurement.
{"what": "Modifying a surface, as before an etch: N replaced by 3 Cl, on bare ZrN(100)", "coverage": "4 exchanges in the cell, which is 4.8 per nm², or 1/2 for each (1×1) cell of the unreconstructed face", "series": "The coverage changes, through 1, 2 and 4 in the cell.", "method": "Plane-wave PAW DFT in our DFT code, with a smooth cutoff centred on 570 eV, a shifted 4×4 mesh, a dipole correction, and Gaussian smearing of 0.2 eV, extrapolated to zero. Slabs and gases were relaxed in r²SCAN+rVV10. RPBE and rev-vdW-DF2 are single points on the r²SCAN+rVV10 structures and lattice, and of those only rev-vdW-DF2 has dispersion. The cell keeps the untreated lattice, so a modified layer can be strained. Energies have no zero-point, thermal or spin–orbit terms, and none is a barrier. Each slab's energy had a search for lower electronic states, spin-polarised ones included. Each gas is the lowest of a few shapes, in each functional's own lowest spin, which needn't be the measured ground state.", "starting_surface": "Zr₃₂N₃₂, over 83.8 Å². The slab was cut from the bulk crystal, with 4 atomic layers. The lowest 2 are held at the bulk's places.", "search": "Basin hopping with short anneals, on the learned potentials PET-MAD-XS and PET-MAD-S (1.6), which have no spin, tried 18,670 structures, with the added atoms on the surface, in its bonds and beneath it. From the lowest, 200 more were tried on another learned potential. The lowest structures on like materials and with other added elements were also tried here, first on a learned potential. The surface's own atoms could move, but none was added or lost beyond the exchange, which fixes only the net composition. A structure didn't count if a molecule had come off, if two like added atoms had bonded, if one lay among the held atoms, or if it stood over 6 Å above the starting top. DFT calculated 20 of them and relaxed 1, with PET-MAD-S choosing the optimiser's steps. DFT ranked them without spin, apart from the few that had a search for lower states, and then tried 18 of the others again with spin. The lowest in this cell needn't be the real surface's form, nor one that it can reach.", "known_errors": "This surface's values haven't been checked against measurements. On elemental metals, r²SCAN+rVV10 overbound 14 measured adatoms by a mean 12% of their bonds (0.41 eV), and RPBE erred by 5%. Against nine measured enthalpies of reactions among main-group gases, the bare electronic energies were off by a mean 2% (0.16 eV) in r²SCAN+rVV10, 8% in RPBE, 5% in rev-vdW-DF2 and 2% in HSE06. Against four of tungsten's fluorides, which also lack spin–orbit coupling, r²SCAN+rVV10 overbound by a mean 7% (0.9 eV). Removal energies haven't been checked against measurements, and aren't etch rates. They can jump by several eV between coverages, with how well the hole heals. Of about 1,600 whose remaining atoms another calculation also reached, a fifth were over 10% lower with the rest in its lowest known form. RPBE's removal energies can be far below the others'. In one test each on Si, TiN and HfO₂, relaxing the slabs in RPBE at its own volume raised them by 1, 5 and 19% (up to 0.65 eV), which closed under a fifth of that difference. A second search, twice as hard and from another seed, ended over 0.05 eV a cell above or below the first in 3 of 78 plain overlayers, and in 33 of 76 rebuilt layers. Those 33 differed by a median 3% of the mean reaction energy (0.04 eV), and four by over 10%. On the same structures and one k-point, VASP differed from our DFT code by a mean 0.7% in both 173 reaction energies (0.01 eV) and 100 removal energies (0.03 eV). Lower structures can still have been missed. A rebuilt layer's shift of levels depends on the structure that its search ended in, which all the methods share. In 76 such layers a second search moved it by a mean 22% (0.24 eV) in r²SCAN+rVV10, and by up to 2 eV, with a change of sign. It moved 78 plain overlayers' shifts by a mean 4%, and seven of those by 0.05 to 0.5 eV.", "lowest_structure_in_r²SCAN+rVV10": "Back bonds broken in the cell, besides those of the atoms that were exchanged: 2. Added atoms that lie beneath a neighbour: 0. Atoms other than H, N, O, S and halogens that lie over 1.2 Å from the starting places that they best match: 2 Zr (up to 3.2 Å; 2 lifted by over 1.5 Å, and at most 2.4).", "reaction_energies_eV (negative is downhill)": [{"reaction": "N(surface) + 3 HCl(g) → 3 Cl(surface) + NH₃(g)", "mean_from_the_starting_surface": {"r²SCAN+rVV10": -3.54, "RPBE": -2.0, "rev-vdW-DF2": -3.11}, "methods_on_its_sign": "they agree", "mean_from_2_to_4_in_the_cell": {"r²SCAN+rVV10": -2.63, "RPBE": -1.01, "rev-vdW-DF2": -2.38}}, {"reaction": "N(surface) + 3/2 Cl₂(g) → 3 Cl(surface) + 1/2 N₂(g)", "mean_from_the_starting_surface": {"r²SCAN+rVV10": -5.43, "RPBE": -3.91, "rev-vdW-DF2": -4.85}, "methods_on_its_sign": "they agree"}], "taking_off_an_atom": {"about": "The energy to take one atom of the surface into the gas, alone or with ligands from within 5 Å. PET-MAD-S ranked up to 12 unlike atoms that have enough within that reach, mostly with only their own and the nearest others, and DFT relaxed what the easiest of those left behind. That had no further search, so each value is an upper bound on its reaction's energy in this cell. A lone atom was taken from a modified site. Bonds and moves are net changes, since a like atom can drop into the hole. Only these products were tried.", "from_this_surface": [{"leaves_as": "ZrCl(g)", "its_unpaired_electrons_in_r²SCAN+rVV10": 3, "energy_eV": {"r²SCAN+rVV10": 6.31, "RPBE": 4.72, "rev-vdW-DF2": 6.7}, "methods_on_the_sign": "they agree", "bonds_cut": {"Zr–N": 1, "Zr–Cl": 3}, "net_bonds_gained_by_the_rest": {"Zr–Cl": 2, "Zr–N": -2}, "its_ligands": "It had 1 of its 1 ligand already.", "atoms_tried": 3, "largest_move_of_the_rest_Å": 0.92}, {"leaves_as": "ZrCl₄(g)", "its_unpaired_electrons_in_r²SCAN+rVV10": 0, "energy_eV": {"r²SCAN+rVV10": 2.39, "RPBE": -0.55, "rev-vdW-DF2": 2.08}, "methods_on_the_sign": "they disagree, though the two with dispersion agree", "bonds_cut": {"Zr–N": 1, "Zr–Cl": 3}, "its_ligands": "It had 4 of its 4 ligands already.", "atoms_tried": 3, "largest_move_of_the_rest_Å": 0.3}], "from_the_starting_surface": [{"leaves_as": "Zr(g)", "its_unpaired_electrons_in_r²SCAN+rVV10": 4, "energy_eV": {"r²SCAN+rVV10": 8.88, "RPBE": 8.31, "rev-vdW-DF2": 9.48}, "methods_on_the_sign": "they agree", "bonds_cut": {"Zr–N": 5}, "atoms_tried": 1, "largest_move_of_the_rest_Å": 0.18}]}, "the_modified_layer": {"about": "All in r²SCAN+rVV10, as means over each group. For the surface's own atoms, two numbers are the values before and after the modification. Bonds are judged by distance. A back bond joins two of the starting surface's atoms, other than H and terminal groups, and counts as broken once it's 25% longer or another atom has gone into it. ICOHP (more negative for a stronger covalent bond, and not a bond energy) and the bond order ICOBI come from our DFT code's own, still provisional projection, and compare only between bonds of the same elements. Bader's charges are left out where their basins are in doubt. Löwdin's depend on the projection, and show only trends.", "added_atoms": [{"atoms": "6 Cl, bonded to 2 Zr", "height_over_those_Å": 1.47, "Bader_charge_e": -0.66, "Löwdin_charge_e": -0.23, "Cl–Zr": {"length_Å": 2.536, "range_Å": [2.45, 2.64], "ICOHP_eV": -3.38, "ICOBI": 0.53}}, {"atoms": "2 Cl, bonded to 4 Zr", "height_over_those_Å": 0.85, "Bader_charge_e": -0.8, "Löwdin_charge_e": -0.07, "Cl–Zr": {"length_Å": 2.585, "range_Å": [2.52, 2.67], "ICOHP_eV": -2.58, "ICOBI": 0.32}}, {"atoms": "2 Cl, bonded to 3 Zr", "height_over_those_Å": 1.07, "Bader_charge_e": -0.76, "Löwdin_charge_e": -0.21, "Cl–Zr": {"length_Å": 2.57, "range_Å": [2.52, 2.66], "ICOHP_eV": -2.87, "ICOBI": 0.34}}, {"atoms": "2 Cl, bonded to 1 Zr", "height_over_those_Å": 1.19, "Bader_charge_e": -0.63, "Löwdin_charge_e": -0.32, "Cl–Zr": {"length_Å": 2.369, "ICOHP_eV": -5.26, "ICOBI": 0.94}}], "lowest_and_highest_added_atom_over_the_starting_top_Å": [0.23, 3.43], "mean_distance_to_the_nearest_like_added_atom_Å": {"Cl": 3.13}, "the_surface's_atoms": [{"atoms": "4 Zr, bonded to 1 Cl of the added atoms", "rise_Å": -0.07, "Bader_charge_e": [1.91, 1.98], "change_of_Löwdin_charge_e": 0.04, "back_bonds_an_atom": {"before": 6.0, "kept": 5.0, "lost_in_the_exchange": 1.0}, "kept_back_bonds": {"to": "N", "length_Å": [2.289, 2.273], "ICOHP_eV": [-3.19, -3.47], "ICOBI": [0.428, 0.503]}}, {"atoms": "2 Zr, bonded to 2 Cl of the added atoms", "rise_Å": 0.13, "Bader_charge_e": [1.99, 1.78], "change_of_Löwdin_charge_e": -0.22, "back_bonds_an_atom": {"before": 5.0, "kept": 4.0, "lost_in_the_exchange": 1.0}, "kept_back_bonds": {"to": "N", "length_Å": [2.262, 2.289], "ICOHP_eV": [-3.71, -3.1], "ICOBI": [0.587, 0.447]}}, {"atoms": "4 Zr, bonded to 3 Cl of the added atoms", "rise_Å": 0.13, "Bader_charge_e": [1.99, 1.9], "change_of_Löwdin_charge_e": -0.24, "back_bonds_an_atom": {"before": 5.0, "kept": 3.0, "lost_in_the_exchange": 2.0}, "kept_back_bonds": {"to": "N", "length_Å": [2.251, 2.168], "ICOHP_eV": [-3.76, -4.32], "ICOBI": [0.598, 0.634]}}, {"atoms": "2 lifted Zr, bonded to 4 Cl of the added atoms", "rise_Å": 2.39, "Bader_charge_e": [1.99, 2.17], "change_of_Löwdin_charge_e": 0.06, "back_bonds_an_atom": {"before": 5.0, "kept": 1.0, "broken": 1.0, "lost_in_the_exchange": 3.0}, "kept_back_bonds": {"to": "N", "length_Å": [2.293, 2.161], "ICOHP_eV": [-3.58, -4.22], "ICOBI": [0.555, 0.7]}}], "broken_back_bonds_in_the_cell": 2}, "levels_eV": {"work_function_before_and_after": {"r²SCAN+rVV10": [2.29, 4.79], "RPBE": [2.13, 4.66], "rev-vdW-DF2": [2.72, 4.96]}, "its_change": {"r²SCAN+rVV10": 2.51, "RPBE": 2.54, "rev-vdW-DF2": 2.24}}, "other_structures": {"others_that_r²SCAN+rVV10_relaxed_to_within_0.01_to_0.2_eV_a_cell": 0}, "structure": {"about": "Relaxed in r²SCAN+rVV10, in Cartesian Å, and without its 32 deepest atoms.", "cell": [[9.154, 0.0, 0.0], [0.0, 9.154, 0.0], [0.0, 0.0, 26.0]], "added": ["Cl 9.08 4.58 12.35", "Cl 0.07 9.15 12.35", "Cl 4.55 9.15 11.54", "Cl 4.60 4.58 11.54", "Cl 6.83 7.00 11.48", "Cl 2.32 6.73 11.48", "Cl 2.32 2.42 11.48", "Cl 6.83 2.16 11.48", "Cl 9.15 2.29 9.18", "Cl 9.15 6.87 9.18", "Cl 7.18 9.15 9.15", "Cl 1.98 4.58 9.15"], "others": ["Zr 2.12 9.15 11.16", "Zr 7.04 4.58 11.16", "N 2.29 0.00 9.00", "N 6.86 4.58 9.00", "Zr 4.57 0.00 8.90", "Zr 4.59 4.58 8.90", "Zr 2.50 7.03 8.90", "Zr 6.65 2.46 8.90", "Zr 6.65 6.70 8.90", "Zr 2.50 2.12 8.90", "N 4.58 2.29 8.85", "N 4.58 6.87 8.85", "Zr 6.90 4.58 6.74", "Zr 2.25 9.15 6.74", "N 6.87 6.86 6.62", "N 2.28 6.87 6.62", "N 2.28 2.29 6.62", "N 6.87 2.29 6.62", "N 4.55 4.58 6.60", "N 4.60 9.15 6.60", "Zr 4.58 2.29 6.55", "Zr 4.58 6.87 6.55", "N 9.14 4.58 6.53", "N 0.01 0.00 6.53", "Zr 0.00 6.87 6.51", "Zr 0.00 2.29 6.51", "Zr 6.92 0.00 6.49", "Zr 2.23 4.58 6.49"]}, "run_times": ["r²SCAN+rVV10 relaxation of the starting surface in our DFT code, with other functionals' single points (64 atoms): 1,320 s on 16 vCPUs (AMD EPYC).", "r²SCAN+rVV10 relaxations of a gas in our DFT code, with other functionals' single points, 7 runs (1 to 5 atoms): 56 to 1,757 s each on 8 vCPUs (AMD EPYC, Intel Xeon).", "relaxations with the treatment undone, on the learned potential PET-MAD-S (1.6): 34 s on 32 vCPUs (Intel Xeon 6975P-C).", "r²SCAN+rVV10 relaxations of the surfaces that products leave behind, in our DFT code, with other functionals' single points, 3 runs (63 to 70 atoms): 654 to 2,493 s each on 32 vCPUs (AMD EPYC 9755, Intel Xeon, Intel Xeon Platinum 8488C).", "basin hopping on the learned potentials PET-MAD-XS and PET-MAD-S (1.6), 2 runs (72 atoms): 1,500 to 1,793 s each on 16 vCPUs (AMD EPYC).", "random changes to structures, with no calculation: 6 s on 4 vCPUs (Intel Xeon).", "relaxations with a learned potential, and not DFT, 3 runs (72 atoms): 1 to 13 s each on one shared H100.", "r²SCAN+rVV10 relaxations of a coverage's candidates in our DFT code, with other functionals' single points, 2 runs (72 atoms): 2,316 to 2,705 s each on 32 vCPUs (AMD EPYC, AMD EPYC 9755)."]}